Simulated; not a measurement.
{"title": "H₂O forming from OH and a neighbouring OH, on bare monoclinic ZrO₂(001) (after 2 HF)", "sort": "an anion's removal by a neighbour's proton", "process": "chemical etching, by neutral molecules or atoms in a vacuum, with no ions, light or solvent", "equation": "*OH + *OH → *O + H₂O(g)", "notation": "A star marks an atom that is bound to the rest of the solid, a dot a dangling bond, and (g) one molecule or atom in the gas.", "surface": "bare monoclinic ZrO₂(001). The surface had already been through *Zr + *O + HF(g) → *Zr–F + *O–H. Then came *Zr + *O + HF(g) → *Zr–F + *O–H. Each earlier step gave the lowest such product that a search found, whatever its barrier. Their halogens were then tried in other places nearby, which gave no form over 0.1 eV lower.", "series": [{"series": "An anion takes a neighbour's proton and leaves (the earlier steps: 2 × HF)", "what_changes": "the surface and its site", "here": "bare monoclinic ZrO₂(001); OH"}], "method": {"slab": "The slab was cut from the bulk crystal, with 4 trilayers, of which the lowest is held. Its back is bare and relaxed. For this record DFT relaxed all but the 24 held atoms of the slab's 100 (Zr₃₂H₂O₆₄F₂), in a periodic cell of 10.26 by 10.46 Å at 90° (1.07 nm²) that is 25 Å high. The cell's sides and the held atoms' places were set beforehand, with our DFT code, another plane-wave PAW code.", "dft": "Plane-wave PAW DFT in VASP 6.6.1, with a cutoff of 500 eV, the Γ point alone, Gaussian smearing of 0.01 eV and a dipole correction. Each gas is one molecule in a box, at the same cutoff. The PAW datasets are VASP's F_GW_new, H_GW, O_GW_new and Zr_sv_GW, whose projectors are applied in real space on slabs. Structures were converged on r²SCAN+rVV10's own forces, to 0.03 eV/Å unless a doubt says otherwise, by our optimiser, in which a learned potential only chooses the next point. A few later relaxations took BFGS steps instead. Each energy is then a single point from a fresh start, with its total moment held at a whole number. Where a closed shell on a slab had orbitals that polarise easily, or a narrow gap, a start with opposed moments was tried too, and a triplet if that won, if the gap was narrow or, in r²SCAN+rVV10, if one atom had filled and empty levels close together. A molecule with a small gap was tried at other total moments. Other methods began from r²SCAN+rVV10's moments, and on a slab kept an open shell's total. The lowest state is given, and that search can miss a lower one. The values in HSE06-D3(BJ), rev-vdW-DF2 and RPBE are such single points on r²SCAN+rVV10's structures, and not those methods' own minima or saddles. RPBE has no dispersion term, so can put a state that dispersion binds, as it does a large adsorbed molecule, far too high. Short launches in RPBE start each run, seed its spins, and print the charges of r²SCAN+rVV10's orbitals, which they then hold still. Their energies and forces, of which VASP can warn, aren't used. HSE06's exact exchange is on VASP's coarser grid (PRECFOCK = Fast), which by an estimate puts about 1% of such cases off by 0.02 to 0.05 eV, or over 10% of a small value.", "search": "Paths were searched with the potential PET-MAD (PET-MAD-S 1.6, learned from r²SCAN without spin), with D3(BJ) added. From 2 choices of reacting atoms it relaxed 118 poses with the bonds half made, tried to climb from 11 of them to saddles, and drove the bonds from 10 other starts, and found 19 paths, repeats included. 4 of the lowest paths were then tried in DFT. The record gives the lowest, preferring those without side reactions. Each saddle has a negative curvature in DFT, and was followed down on both sides. A lower path, or another reaction altogether, may exist. Beside those counts, a second search from 31 new starts, with another learned potential, offered DFT two further paths. The lowest product was also sought by a second search, from new starts. DFT also relaxed another form of the surface before the step, which was built from another halogen's case.", "zero_point_terms": "They are harmonic, from the vibrations of 16 atoms at and around the reacting bonds, with all the others held. DFT's are from central differences of 0.03 Å, which soften the turning of an X–H, so that a free H₂'s or HF's reads up to about 200i cm⁻¹. "}, "known_errors": ["This sort of step hasn't been checked against measurements. Where 17 saddles from the same search were set against experiments, mostly for small molecules on silicon and metals, r²SCAN+rVV10's energy from the gas was off by 0.38 eV on average (70% of their mean size), and too low in 16. These checks, and any counts of repeated searches, are from calculations in our DFT code, another code. The quickest 26 of 28 steps that were searched afresh in both codes had the same sort of outcome, though in one a search found only a part of the path. Their r²SCAN+rVV10 barriers and other energies differed by a mean 0.018 eV (under 2%), and by at most 0.05 eV but for two reaction energies (0.13 and 0.28 eV), whose searches probably found different products. The other 2 weren't compared.", "In a random 44 steps with a whole barrier, a harder search from another seed moved that by a mean 0.04 eV (3%), and lowered no highest saddle by over 0.05 eV, but in two it found only a barrier 0.3 or 0.5 eV (5 or 48%) higher. Of eight with a partial or stray path, it lowered one by 1.05 eV (75% of those barriers' mean). Of 11 with no barrier, it gave a saddle in one. ", "Energies are electronic ones, extrapolated to no smearing, with no zero-point, thermal or entropy terms and no spin–orbit coupling. They hold for this slab and coverage, and the slab's size wasn't varied for this case.", "A surface that earlier steps prepared may not be in its lowest form. "], "reacting_bonds": {"mechanism_searched": "A proton moves from OH to OH, which leaves as H₂O.", "site_and_mechanism": "directly", "bonds_to_form": ["O94–H98"], "bonds_to_break": ["O89–H98"], "bonds_free_to_break_or_stay": ["O94–Zr82", "O94–Zr86"]}, "outcome": "One saddle was found on the path. The step's largest rise is from the surface before the step to the products apart.", "values": [{"quantity": "barrier", "definition": "The energy of the saddle less that of the surface before the step.", "eV": {"r²SCAN+rVV10": 1.04, "HSE06-D3(BJ)": 1.04, "rev-vdW-DF2": 0.94, "RPBE": 0.83}, "agreement": "The slab's 3 methods with dispersion span 0.10 eV, or 10% of r²SCAN+rVV10's value.", "zero_point_term_to_add_eV": {"r²SCAN+rVV10": 0.01}}, {"quantity": "reverse barrier", "definition": "The energy of the saddle less that of the path's end.", "eV": {"r²SCAN+rVV10": 0.05, "HSE06-D3(BJ)": 0.05, "rev-vdW-DF2": 0.06, "RPBE": 0.13}, "agreement": "The slab's 3 methods with dispersion span 0.01 eV.", "zero_point_term_to_add_eV": {"r²SCAN+rVV10": 0.0}}, {"quantity": "largest rise", "definition": "Each method's own largest rise from one state to a later one, between the reactants and the products, among the states that it calculated. In r²SCAN+rVV10 it's from the surface before the step to the products apart. In r²SCAN+rVV10 its surface after the step lies 0.31 eV above the lowest product found, so a better way to the gas may need up to that much less.", "eV": {"r²SCAN+rVV10": 2.32, "HSE06-D3(BJ)": 2.37, "rev-vdW-DF2": 2.1, "RPBE": 1.54}, "agreement": "The slab's 3 methods with dispersion span 0.27 eV, or 12% of r²SCAN+rVV10's value.", "zero_point_term_to_add_eV": {"r²SCAN+rVV10": -0.1}}, {"quantity": "reaction energy"}, {"quantity": "reaction energy to the lowest product found"}, {"quantity": "reaction energy before anything leaves"}, {"quantity": "desorption energy of what leaves", "definition": "The energy of the products apart less that of the path's end. It includes the surface's relaxation afterwards, and no barrier to it was searched for. In r²SCAN+rVV10 its surface after the step lies 0.31 eV above the lowest product found, so a better way to the gas may need up to that much less.", "eV": {"r²SCAN+rVV10": 1.32, "HSE06-D3(BJ)": 1.38, "rev-vdW-DF2": 1.23, "RPBE": 0.84}, "agreement": "The slab's 3 methods with dispersion agree on the sign, and span 0.15 eV, or 11% of r²SCAN+rVV10's value. RPBE, without dispersion, has the same sign as r²SCAN+rVV10.", "zero_point_term_to_add_eV": {"r²SCAN+rVV10": -0.1}}, {"quantity": "reaction energy, from a lower form of the surface"}], "rate_constants": {"about": "log₁₀ of rates in s⁻¹ over one saddle at one site, by harmonic transition-state theory. Each takes its method's energies, and r²SCAN+rVV10's quantum vibrations of the atoms that the zero-point terms cover, with those under 50 cm⁻¹ raised to that. The spread is that of the methods with dispersion. It isn't the whole error, since tunnelling, other paths, anharmonic motion and the other atoms' entropy are left out. None is given where a barrier is too low for the theory, or from a molecule that the method binds by under 3kT. They haven't been checked against measurements, and aren't rates of growth or etching.", "tables": [{"of": "From the surface before the step over the saddle. The products lie above this saddle, so the whole step can be far slower.", "rates": [{"celsius": 25, "log10_per_second": {"r²SCAN+rVV10": -4.8, "HSE06-D3(BJ)": -4.9, "rev-vdW-DF2": -3.1, "RPBE": -1.2}, "spread_in_decades": 1.8}, {"celsius": 250, "log10_per_second": {"r²SCAN+rVV10": 2.9, "HSE06-D3(BJ)": 2.9, "rev-vdW-DF2": 3.9, "RPBE": 5.0}, "spread_in_decades": 1.0}, {"celsius": 600, "log10_per_second": {"r²SCAN+rVV10": 7.0, "HSE06-D3(BJ)": 7.0, "rev-vdW-DF2": 7.6, "RPBE": 8.2}, "spread_in_decades": 0.6}]}, {"of": "Backwards from the path's end over the saddle.", "rates": [{"celsius": 25, "log10_per_second": {"r²SCAN+rVV10": 11.4, "HSE06-D3(BJ)": 11.2, "rev-vdW-DF2": 11.0, "RPBE": 10.0}, "spread_in_decades": 0.4}, {"celsius": 250, "log10_per_second": {"r²SCAN+rVV10": 11.7, "HSE06-D3(BJ)": 11.6, "rev-vdW-DF2": 11.5, "RPBE": 10.9}, "spread_in_decades": 0.2}, {"celsius": 600, "log10_per_second": {"r²SCAN+rVV10": 11.9, "HSE06-D3(BJ)": 11.8, "rev-vdW-DF2": 11.8, "RPBE": 11.4}, "spread_in_decades": 0.1}]}]}, "states": {"about": "All of these are r²SCAN+rVV10's, unless a key names another method. An atom's number is its place in the cell, and a bonded neighbour is any atom within about 1.3 times the sum of the covalent radii, which at a saddle can be a mere contact. Energies count from the surface before the step, with any arriving gas far away. An imaginary wavenumber is from DFT's curvature along a direction that the optimiser's model gave, so its size is roughly a lower limit. Stiff vibrations are the harmonic ones above 1300 cm⁻¹, of the atoms around the reacting bonds alone. A slab's gap and edges are those of the whole thin slab at its k-points, surface states and underside included, so they aren't the material's own. Where a molecule has no bound empty level, its LUMO is a state of its box. The dipole is the whole cell's, and is positive where its positive end is on top. Bader's charges are from VASP's smooth valence density, in basins that critic2 found, and in tests lay up to 0.23 e from those of our DFT code (about 6% of Si's, and 10% of H's). ", "in_order": [{"state": "the surface before the step", "is": "a minimum", "energy_eV": 0.0, "lengths_Å": {"O94–H98": 2.5, "O89–H98": 0.97, "O94–Zr82": 2.23, "O94–Zr86": 2.19}, "stiff_vibrations_per_cm": [3683, 3728], "bonded_neighbours_Å": {"Zr82": "O90 1.96, O80 2.08, O66 2.15, O74 2.18, O94 2.23, F99 2.15", "Zr86": "O91 2.01, O78 2.05, O73 2.08, O89 2.17, O94 2.19, O70 2.26", "O89": "H98 0.97, Zr81 2.09, Zr86 2.17", "O94": "H100 0.97, Zr86 2.19, Zr82 2.23", "H98": "O89 0.97"}, "bader_charges_e": {"Zr82": 2.67, "Zr86": 2.68, "O89": -1.37, "O94": -1.33, "H98": 0.71}, "gap_eV": {"r²SCAN+rVV10": 3.99, "HSE06-D3(BJ)": 5.07}, "band_edges_from_the_vacuum_eV": {"r²SCAN+rVV10": {"highest_filled": -7.41, "lowest_empty": -3.42}, "HSE06-D3(BJ)": {"highest_filled": -8.15, "lowest_empty": -3.08}}, "dipole_e_Å": -0.03, "angles_deg": {"Zr82–O94–Zr86": 122}}, {"state": "the path's start", "is": "a minimum", "energy_eV": 0.0, "lengths_Å": {"O94–H98": 2.5, "O89–H98": 0.97, "O94–Zr82": 2.23, "O94–Zr86": 2.19}}, {"state": "the saddle", "is": "a saddle", "energy_eV": 1.04, "lengths_Å": {"O94–H98": 0.97, "O89–H98": 2.29, "O94–Zr82": 3.12, "O94–Zr86": 2.27}, "angles_deg": {"O89–H98–O94": 94, "Zr82–O94–H98": 108, "Zr86–O94–H98": 111}, "stiff_vibrations_per_cm": [1538, 3458, 3746], "bonded_neighbours_Å": {"Zr82": "O90 1.93, O80 2.03, O66 2.05, O74 2.16, O70 2.65, F99 2.14", "Zr86": "O91 1.98, O89 2.01, O73 2.05, O78 2.11, O94 2.27, O70 2.39", "O89": "Zr81 1.98, Zr86 2.01", "O94": "H98 0.97, H100 0.98, Zr86 2.27", "H98": "O94 0.97"}, "bader_charges_e": {"Zr82": 2.62, "Zr86": 2.63, "O89": -1.23, "O94": -1.35, "H98": 0.67}, "gap_eV": {"r²SCAN+rVV10": 3.99, "HSE06-D3(BJ)": 5.06}, "dipole_e_Å": 0.07}, {"state": "the path's end", "is": "a minimum", "energy_eV": 1.0, "lengths_Å": {"O94–H98": 0.97, "O89–H98": 2.49, "O94–Zr82": 3.75, "O94–Zr86": 2.26}, "stiff_vibrations_per_cm": [1617, 3400, 3763], "bonded_neighbours_Å": {"Zr82": "O90 1.94, O80 2.03, O66 2.04, O74 2.16, O70 2.54, F99 2.11", "Zr86": "O91 1.97, O89 2.01, O73 2.07, O78 2.10, O94 2.26, O70 2.51", "O89": "Zr81 1.99, Zr86 2.01", "O94": "H98 0.97, H100 0.98, Zr86 2.26", "H98": "O94 0.97"}, "bader_charges_e": {"Zr82": 2.63, "Zr86": 2.63, "O89": -1.24, "O94": -1.34, "H98": 0.68}, "gap_eV": {"r²SCAN+rVV10": 3.99, "HSE06-D3(BJ)": 5.07}, "dipole_e_Å": 0.02}, {"state": "the surface after the step", "is": "a minimum", "bonded_neighbours_Å": {"Zr82": "O90 1.95, O80 2.05, O66 2.07, O74 2.14, O70 2.51, F99 2.09", "Zr86": "O89 1.95, O91 1.98, O78 2.05, O73 2.07, O67 2.49, O70 2.73", "O89": "Zr86 1.95, Zr81 2.05"}, "bader_charges_e": {"Zr82": 2.65, "Zr86": 2.57, "O89": -1.22}, "gap_eV": {"r²SCAN+rVV10": 3.98, "HSE06-D3(BJ)": 5.06}, "band_edges_from_the_vacuum_eV": {"r²SCAN+rVV10": {"highest_filled": -7.57, "lowest_empty": -3.59}, "HSE06-D3(BJ)": {"highest_filled": -8.3, "lowest_empty": -3.24}}, "dipole_e_Å": -0.13, "other_bonds_since_the_reactants": "O67–Zr86 and Zr81–F97 formed, and O69–Zr81 and O70–Zr86 parted"}, {"state": "the leaving gas", "is": "a molecule of H₂O", "lengths_Å": {"O94–H98": 0.96}, "stiff_vibrations_per_cm": [1636, 3783, 3887], "bonded_neighbours_Å": {"O94": "H100 0.96, H98 0.96", "H98": "O94 0.96"}, "bader_charges_e": {"O94": -1.24, "H98": 0.61}, "homo_lumo_gap_eV": {"r²SCAN+rVV10": 7.19, "HSE06-D3(BJ)": 7.96}}]}, "structures": {"about": "Positions in Å of the reacting groups and the atoms that hold them, with the vacuum along +z. The minima and saddles are r²SCAN+rVV10's. The slab is periodic in its plane, so two bonded atoms may be printed a cell apart.", "the path's start": "O66 0.77 8.99 13.08; O70 2.86 6.40 13.43; O73 3.39 3.83 13.73; O74 3.17 9.16 13.81; O78 5.17 6.81 14.39; O80 0.13 6.87 14.46; Zr81 1.96 2.59 14.78; Zr82 1.53 8.32 14.97; Zr86 3.96 5.31 15.08; O89 2.31 4.25 16.01; O90 0.20 9.50 15.78; O91 5.55 4.21 15.63; O94 2.77 6.84 16.10; H98 1.61 4.66 16.53; F99 2.84 9.32 16.34; H100 3.20 7.39 16.76", "the saddle": "O66 0.72 9.02 13.04; O70 2.81 6.45 13.53; O73 3.45 3.83 13.67; O74 3.14 9.19 13.75; O78 5.13 6.85 14.44; O80 0.11 6.86 14.46; Zr81 2.02 2.70 14.86; Zr82 1.47 8.33 14.82; Zr86 4.07 5.15 15.10; O89 2.50 4.26 15.97; O90 0.24 9.50 15.75; O91 5.69 4.14 15.63; O94 3.26 6.58 16.67; H98 2.69 6.11 17.30; F99 2.91 9.00 16.26; H100 3.39 7.53 16.90", "the path's end": "O66 0.72 9.01 13.01; O70 2.79 6.48 13.55; O73 3.48 3.84 13.68; O74 3.14 9.20 13.73; O78 5.15 6.82 14.42; O80 0.09 6.84 14.44; Zr81 2.04 2.71 14.87; Zr82 1.48 8.29 14.76; Zr86 4.16 5.12 15.15; O89 2.55 4.27 15.99; O90 0.29 9.47 15.73; O91 5.76 4.08 15.65; O94 3.88 6.44 16.96; H98 3.23 6.07 17.57; F99 2.95 8.73 16.20; H100 3.72 7.41 16.87"}, "run_times": ["search for the lowest product with the learned potential PET-MAD and D3(BJ), 3 runs (98 to 100 atoms): 193 to 379 s each on 16 vCPUs (AMD EPYC).", "r²SCAN+rVV10 relaxation in VASP, with the learned potential PET-MAD choosing the steps, 13 runs (96 to 100 atoms): 204 to 1,456 s each on 32 vCPUs (AMD EPYC, Intel Xeon).", "r²SCAN+rVV10 single point in VASP, after a rough start in RPBE, 19 runs (96 to 100 atoms): 194 to 1,343 s each on 32 vCPUs (AMD EPYC, Intel Xeon).", "r²SCAN+rVV10 relaxation of a molecule in VASP, with the learned potential PET-MAD choosing the steps, 2 runs (2 to 3 atoms): 80 to 112 s each on 8 vCPUs (AMD EPYC).", "r²SCAN+rVV10 single point of a molecule in VASP, after a rough start in RPBE, 2 runs (2 to 3 atoms): 94 to 107 s each on 8 vCPUs (AMD EPYC).", "relaxations with the learned potential PET-MAD and D3(BJ), 3 runs (97 to 100 atoms): 130 to 559 s each on 8 vCPUs (Intel Xeon).", "search for the step's paths with the learned potential PET-MAD and D3(BJ) (100 atoms): 1,617 s on 16 vCPUs (AMD EPYC).", "starts for a second search with the learned potential PET-MAD and D3(BJ) (100 atoms): 365 s on 8 vCPUs (AMD EPYC).", "searches for saddles and their ends with a learned potential, and not DFT (100 atoms): 33 s on one shared H100.", "single points on a second search's paths with the learned potential PET-MAD and D3(BJ) (100 atoms): 65 s on 4 vCPUs (Intel Xeon).", "r²SCAN+rVV10 search for saddles and their ends in VASP, with the learned potential PET-MAD choosing the steps (100 atoms): 14,029 s on 32 vCPUs (AMD EPYC).", "first guesses at the step's saddles with the learned potential PET-MAD and D3(BJ) (100 atoms): 493 s on 16 vCPUs (AMD EPYC).", "relaxations with a learned potential, and not DFT (97 atoms): 4 s on one shared H100.", "checks of the proposed structures with the learned potential PET-MAD and D3(BJ) (100 atoms): 26 s on 8 vCPUs (Intel Xeon).", "rev-vdW-DF2 single point in VASP, after a rough start in RPBE, 6 runs (97 to 100 atoms): 135 to 266 s each on 16 vCPUs (AMD EPYC, Intel Xeon).", "RPBE single point in VASP, after a rough start in RPBE, 6 runs (97 to 100 atoms): 130 to 246 s each on 16 vCPUs (AMD EPYC, Intel Xeon).", "HSE06-D3(BJ) single point in VASP, after a rough start in RPBE, 6 runs (97 to 100 atoms): 624 to 1,139 s each on 32 vCPUs (AMD EPYC).", "rev-vdW-DF2 single point of a molecule in VASP, after a rough start in RPBE (3 atoms): 31 s on 8 vCPUs (Intel Xeon).", "RPBE single point of a molecule in VASP, after a rough start in RPBE (3 atoms): 14 s on 8 vCPUs (AMD EPYC).", "HSE06-D3(BJ) single point of a molecule in VASP, after a rough start in RPBE (3 atoms): 22 s on 8 vCPUs (AMD EPYC).", "r²SCAN+rVV10 force constants by finite differences in VASP, 4 runs (97 to 100 atoms): 5,857 to 8,271 s each on 32 vCPUs (AMD EPYC).", "r²SCAN+rVV10 force constants by finite differences in VASP (3 atoms): 291 s on 8 vCPUs (AMD EPYC).", "r²SCAN+rVV10 relaxation in VASP, by BFGS steps (100 atoms): 3,804 s on 32 vCPUs (AMD EPYC)."]}